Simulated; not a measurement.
{"formula": "Rb2AgBrCl3", "space_group": "Amm2", "property": "altermagnetism and spin splitting", "method": {"name": "r²SCAN+rVV10", "program": "dft", "known_error": "Its classing of a given order agreed with a second analysis for all 137 antiferromagnets in our tests, so it is as sure as the calculated order and structure."}, "notes": ["The remaining notes are on the crystal's structure and ground state.", "Without a U, the gap in r²SCAN+rVV10 of a compound with moments on an open d shell can be several times too narrow.", "r²SCAN+rVV10 can choose the wrong magnetic order, or give one to a crystal that really has none."], "values": {"is_altermagnet": false, "largest_spin_moment_within_a_sphere_μB": 0.33}, "structure": {"cell": {"a": 4.204, "b": 10.802, "c": 10.275}, "sites": [["Rb", "4d", 0, 0.2394, 0], ["Ag", "2b", 0.5, 0, 0.2535], ["Br", "2b", 0.5, 0, 0.5029], ["Cl", "2b", 0.5, 0, 0.0138], ["Cl", "4e", 0.5, 0.2258, 0.2521]], "relaxed_in": "r²SCAN+rVV10", "starting_structure": "a calculated one from the Open Quantum Materials Database"}, "ground_state": {"method": "r²SCAN+rVV10", "program": "dft", "energy_above_hull_meV_per_atom": 52, "magnetic_order": "antiferromagnetic"}, "notes_on_the_results": {"notes": ["In the calculated order, spins are opposed in all of the Ag–Ag pairs at 4.20 Å. The real crystal's pattern can be another.", "It isn't an altermagnet, since a translation takes one spin's atoms to the other's, which makes the two spins' bands the same at every k-point. None of the orders that were searched is one."]}}